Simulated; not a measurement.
{"formula": "Ba3Ag2In4", "space_group": "C2/m", "property": "relaxed structure and formation energy", "method": {"name": "r²SCAN", "program": "dft", "known_error": "On alloys and other crystals with few anions or none in our tests, it missed measured formation enthalpies by 0.05 eV per atom and volumes by 1.5% on average. Its competing phases and elements may have used any of our builds. Put on one zero, their energies agreed within 0.13 meV per atom in nine of ten, but about one magnetic run in fifty ended in another state."}, "notes": ["A learned potential took the relaxation's first steps, and DFT finished it. No distortion of lower symmetry was looked for, except any that an order of spins or orbitals brings, so the crystal may be unstable against one.", "The hull is built from a list of measured and predicted phases of these elements, in the same method. Most of those were relaxed by a learned potential and then loosely by DFT, which in a few left the potential's cell as it was.", "In our tests the cohesive energies of 22 transition metals missed by 0.4 eV per atom on average, and a compound carries its elements' errors in proportion.", "The states at the Fermi level are averaged over about 0.1 eV.", "A label such as Ba1 counts that element's sites, in the structure's order.", "The formation energy is relative to bcc Ba, fcc Ag and tetragonal In.", "Our list of phases has no other structure of this formula, so none was compared."], "values": {"formation_energy_eV_per_atom": -0.492, "energy_above_hull_meV_per_atom": 41, "cohesive_energy_eV_per_atom": 2.88, "band_gap_eV": 0.0, "states_at_fermi_level_per_eV_per_atom": 0.68, "unenhanced_sommerfeld_coefficient_mJ_per_K2_per_mol_of_atoms": 1.6, "density_g_per_cm3": 6.3, "volume_Å3_per_atom": 31.84, "magnetic_order": "none", "dimensions_of_bonding": 3, "is_polar": false, "nearest_neighbours_Å": {"Ag–In": 2.94, "In–In": 3.01, "Ba–In": 3.44, "Ba–Ag": 3.49}, "neighbours": {"Ba1": "8 In (2 at 3.44, 2 at 3.56 and 4 at 3.79 Å), 4 Ag at 3.50 Å and 2 Ba at 4.20 Å", "Ba2": "4 Ag (1 at 3.49, 2 at 3.60 and 1 at 3.87 Å), 8 In at 3.53 to 4.12 Å and 1 Ba at 4.20 Å", "Ag": "3 In (2 at 2.94 and 1 at 3.04 Å) and 6 Ba at 3.49 to 3.87 Å", "In1": "2 Ag at 2.94 Å, 2 In at 3.01 and 3.45 Å and 6 Ba at 3.44 to 3.81 Å", "In2": "3 In (2 at 3.03 and 1 at 3.45 Å), 1 Ag at 3.04 Å and 6 Ba at 3.55 to 4.12 Å"}, "lowest_mixture_of_other_formulas": [{"formula": "BaIn2", "space_group": "Imma", "share_of_atoms": 0.667, "formation_energy_eV_per_atom": -0.655, "structure_is_from": "the Materials Project"}, {"formula": "BaAg2", "space_group": "P6/mmm", "share_of_atoms": 0.333, "formation_energy_eV_per_atom": -0.291, "structure_is_from": "the Materials Project"}], "energy_above_that_mixture_meV_per_atom": 41}, "structure": {"cell": {"a": 12.429, "b": 5.018, "c": 9.864, "beta": 111.31}, "sites": [["Ba", "2a", 0, 0, 0], ["Ba", "4i", 0.315, 0, 0.3558], ["Ag", "4i", 0.4075, 0, 0.7354], ["In", "4i", 0.0147, 0, 0.3552], ["In", "4i", 0.2555, 0, 0.9171]], "relaxed_in": "r²SCAN", "before_relaxation": {"source": "a calculated one from the Alexandria database", "space_group": "C2/m", "cell": {"a": 12.435, "b": 5.085, "c": 9.939, "beta": 111.92}, "sites": [["Ba", "2a", 0, 0, 0], ["Ba", "4i", 0.3156, 0, 0.3564], ["Ag", "4i", 0.4094, 0, 0.7363], ["In", "4i", 0.0157, 0, 0.3556], ["In", "4i", 0.2573, 0, 0.9177]]}}, "notes_on_the_results": {"notes": ["The BaAg₂ in the mixture lies 7 meV per atom below a measured form, which is in space group Imma (COD 2009180).", "The relaxed crystal is itself among the listed phases, one from Alexandria.", "No moments survive from a start with parallel spins."]}, "run_times": {"relaxation_and_ground_state": ["The learned potential PET-MAD, first guess at the structure, which DFT may not use (9 atoms): 13 s on 4 vCPUs (AMD EPYC).", "r²SCAN single point, 2 runs (9 atoms): 13 s (120 k-points, light settings) and 16 s (30 k-points, spin-polarised) on 4 vCPUs (AMD EPYC).", "r²SCAN single point, 2 runs (9 atoms): 7 s (120 k-points, spin-polarised, light settings) and 12 s (375 k-points) on 16 vCPUs (AMD EPYC).", "r²SCAN relaxation (9 atoms, 144 k-points, 5 steps): 15 s on 16 vCPUs (AMD EPYC).", "r²SCAN single point with band energies (9 atoms, 180 k-points, bands at 229 k-points): 21 s on 16 vCPUs (AMD EPYC).", "Together these used 17 vCPU-minutes."]}}